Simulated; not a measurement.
{"formula": "Cs2NpI4Cl2", "space_group": "C2/m", "property": "band gap", "method": {"name": "HSE06, without phonons or spin–orbit coupling", "program": "dft", "known_error": "We have no test on such magnets, and in our tests on four magnetic dioxides of actinides HSE06 missed the measured gap by 0.3 eV on average."}, "notes": ["Whether the gap is direct is judged in the zone of the magnetic cell, which is twice as large as the crystal's primitive cell and folds its bands.", "Spin–orbit coupling, which is left out, splits a partly filled f shell, and may change this gap markedly.", "The remaining notes are on the crystal's structure and ground state.", "A partly filled 5f shell has several states in r²SCAN, and a calculation can end in one that is up to 0.1 eV per atom above the lowest, with another gap and another ranking of the magnetic orders.", "The ground state's moments on neptunium are the spins alone, without the orbital moments that spin–orbit coupling brings. The real moments on neptunium, and their order, may be quite different, or they may vanish.", "r²SCAN puts the filled 5f levels of neptunium too high and the empty ones too low, so the real gap may be much wider than r²SCAN's, as it was by 1.5 to 2 eV in our tests of three dioxides.", "r²SCAN+rVV10 can choose the wrong magnetic order, or give one to a crystal that really has none."], "structure": {"cell": {"a": 13.408, "b": 8.331, "c": 6.682, "beta": 97.92}, "sites": [["Cs", "4i", 0.3416, 0, 0.7043], ["Np", "2a", 0, 0, 0], ["I", "8j", 0.1033, 0.2559, 0.7866], ["Cl", "4i", 0.1492, 0, 0.2865]], "relaxed_in": "r²SCAN+rVV10", "starting_structure": "a calculated one from the Alexandria database"}, "values": {"band_gap_eV": 2.4, "gap_type": "indirect", "least_direct_gap_eV": 2.45, "band_gap_with_spin_orbit_eV": null}, "ground_state": {"method": "r²SCAN+rVV10", "program": "dft", "energy_above_hull_meV_per_atom": 17, "band_gap_eV": 1.42, "band_gap_with_spin_orbit_eV": 1.33, "magnetic_order": "antiferromagnetic"}, "notes_on_the_results": {"notes": ["HSE06 with spin–orbit coupling isn't set up here for magnets. The change that the coupling makes in r²SCAN+rVV10 would leave a gap of 2.31 eV, but what it does to this partly filled shell there needn't hold in HSE06."]}, "run_times": {"this_property": ["HSE06 single point with band energies, 2 runs (18 atoms, 12 k-points, bands at 7 k-points, spin-polarised): 11 to 19 min each on 32 vCPUs (Intel Xeon).", "PBEsol+U single point, 2 runs (18 atoms, 4 k-points, spin-polarised): 23 s to 6.2 min each on 4 vCPUs (Intel Xeon).", "PBEsol+U search for the lowest filling of the orbitals (18 atoms, 4 k-points, spin-polarised, light settings): 4.8 min on 4 vCPUs (Intel Xeon).", "Together these used 17 vCPU-hours."]}}